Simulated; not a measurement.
{"formula": "TlGaGeF6", "space_group": "C2", "property": "effective masses", "method": {"name": "r²SCAN without spin–orbit coupling or phonons, as the bare bands' conductivity masses, averaged over each edge's carriers at 300 K", "program": "The DFT code and BoltzTraP2 26.3.1"}, "notes": ["A carrier's mass is the harmonic mean over directions.", "The distance to the next band is the least at one k-point, among the states within 0.1 eV of the edge.", "Spin–orbit coupling on its heavy atoms can change the masses markedly.", "Coordinates of k are in the reciprocal axes of the conventional cell.", "The remaining notes are on the crystal's structure and ground state.", "Without spin–orbit coupling, the gap in r²SCAN of a halide of Tl or Pb is typically about 10% too narrow.", "With spin–orbit coupling a gap in r²SCAN is usually too narrow, so it needn't be nearer the real one than the gap without."], "caution": "Some of these results are doubtful; see the notes after them.", "structure": {"cell": {"a": 5.078, "b": 11.635, "c": 5.416, "beta": 94.38}, "sites": [["Tl", "2a", 0, 0, 0], ["Ga", "2b", 0, 0.6572, 0.5], ["Ge", "2b", 0, 0.3133, 0.5], ["F", "4c", 0.0944, 0.5498, 0.279], ["F", "4c", 0.1406, 0.7759, 0.3012], ["F", "4c", 0.1516, 0.1884, 0.3159]], "relaxed_in": "r²SCAN", "starting_structure": "a calculated one from the Alexandria database"}, "values": {"electron_mass_mₑ": 2.4, "electron_masses_by_direction_mₑ": {"at 12° from c": 1.8, "at 12° from the normal to the bc plane": 2.6, "along b": 3.4}, "electron_mass_within_layers_mₑ": 2.1, "electron_density_of_states_mass_mₑ": 4.2, "effective_density_of_conduction_states_at_300_K_per_cm3": 2.2e+20, "conduction_bottom_at": "zone-boundary point k = (0, 1, 0.5)", "distance_to_the_next_conduction_band_eV": 0.26, "hole_mass_mₑ": 8.7, "hole_masses_by_direction_mₑ": {"along b": 6.1, "at 6° from c": 8.5, "at 6° from the normal to the bc plane": 15}, "hole_mass_within_layers_mₑ": 11, "hole_density_of_states_mass_mₑ": 16, "effective_density_of_valence_states_at_300_K_per_cm3": 1.6e+21, "valence_top_at": "near k = (0.27, 1, 0.4)", "distance_to_the_next_valence_band_eV": 0.62}, "ground_state": {"method": "r²SCAN", "program": "dft", "energy_above_hull_meV_per_atom": 115, "magnetic_order": "none"}, "notes_on_the_results": {"notes": ["HSE06 puts the valence top at Γ, so the holes' masses may differ from these."], "on_the_method": {"known_error": "We have no test on bands as narrow as its holes', whose masses depend strongly on the functional, and whose real carriers often hop as small polarons."}}, "run_times": {"this_property": ["r²SCAN single point with band energies, 3 runs (9 atoms, 60 k-points): from 11 s (bands at 1 k-point) to 28 s (bands at 109 k-points) on 4 vCPUs (Intel Xeon), summing to 53 s.", "r²SCAN single point with band energies, 3 runs (9 atoms, 60 k-points): from 15 s (bands at 294 k-points) to 23 s (bands at 320 k-points) on 16 vCPUs (Intel Xeon), summing to 53 s.", "BoltzTraP2, band interpolation and Boltzmann transport (9 atoms, 3 bands, 417 irreducible k-points): 6 s on 4 vCPUs (Intel Xeon).", "Together these used 18 vCPU-minutes."]}}